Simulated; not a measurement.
{"formula": "MgOs2O6", "space_group": "P4_2/mnm", "property": "electric field gradients and quadrupole couplings", "method": {"name": "r²SCAN", "program": "dft", "known_error": "These runs use the DFT code's usual PAW data, as the ground state did."}, "notes": ["The gradients are for atoms at rest. Vzz is the tensor's principal value of largest size. A coupling is the size of eQVzz/h, for the isotope's tabulated quadrupole moment Q (Stone, IAEA, INDC(NDS)-0833, 2021). A site's number counts its element's sites in the structure's order.", "Spin–orbit coupling is left out, which can move the gradients at and beside Os. In our tests it moved some heavy elements' by next to nothing, and Bi's in Bi₂Se₃ by over half.", "We haven't compared a gradient at Os with measurement, so the known error doesn't cover it.", "The gradients are those of the magnetic state, whose order, uneven filling of the orbitals or slight distortion can give a site a gradient or an asymmetry that the structure's symmetry forbids. Where it makes a site's atoms differ, the largest is given. An NQR line leaves out the hyperfine field of that order, which would split it.", "The gradient at Os depends on how its open d shell is filled, which spin–orbit coupling, left out here, can change. In our tests on four salts of Fe with nearly degenerate d orbitals, the splittings were mostly 1.6 to 3 times too large.", "The remaining notes are on the crystal's structure and ground state.", "The ground state's two gaps alone don't show whether spin–orbit coupling has inverted the bands.", "With spin–orbit coupling a gap in r²SCAN is usually too narrow, unless the bands are inverted, so it needn't be nearer the real one than the gap without.", "The magnetic orders were compared without spin–orbit coupling, which is strong on Os, and can change which is lowest.", "r²SCAN can choose the wrong magnetic order, or give one to a crystal that really has none."], "caution": "Some of these results are doubtful; see the notes after them.", "values": {"sites": {"Mg": {"Vzz_1e21_V_per_m2": 0.41, "asymmetry": 0.44, "isotope": "25Mg", "quadrupole_coupling_size_MHz": 1.95, "highest_NQR_line_MHz": 0.565}, "Os": {"Vzz_1e21_V_per_m2": 7.67, "asymmetry": 0.83, "Vzz_axis": "at right angles to c", "isotope": "189Os", "quadrupole_coupling_size_MHz": 160, "highest_NQR_line_MHz": 88.4}, "O1": {"Vzz_1e21_V_per_m2": -5.69, "asymmetry": 0.81, "isotope": "17O", "quadrupole_coupling_size_MHz": 3.52, "highest_NQR_line_MHz": 0.96}, "O2": {"Vzz_1e21_V_per_m2": 7.53, "asymmetry": 0.65, "isotope": "17O", "quadrupole_coupling_size_MHz": 4.66, "highest_NQR_line_MHz": 1.31}}}, "structure": {"cell": {"a": 4.61, "c": 9.151}, "sites": [["Mg", "2a", 0, 0, 0], ["Os", "4e", 0, 0, 0.3294], ["O", "4f", 0.3181, 0.3181, 0], ["O", "8j", 0.2985, 0.2985, 0.3249]], "relaxed_in": "r²SCAN", "starting_structure": "a guess, made by putting other elements into another crystal's structure, and relaxing or resizing it with learned potentials"}, "ground_state": {"method": "r²SCAN", "program": "dft", "energy_above_hull_meV_per_atom": 0, "magnetic_order": "antiferromagnetic"}, "notes_on_the_results": {"notes": ["By Löwdin's projections in the DFT code, Os's d orbitals hold 5.74 electrons, and dxy + dx²−y² − (dxz + dyz)/2 − dz² is −0.02, with z along the axis of Vzz. These counts move charge from anions to cations, so they compare only between sites with like neighbours, and to about 0.03 electron. A positive imbalance makes Vzz more positive, but uneven p orbitals, which aren't counted, often outweigh it.", "Where the asymmetry is near 1, Vzz's sign and axis say little.", "The remaining notes are on the crystal's structure and ground state.", "Without a U, the gap in r²SCAN of a compound with moments on an open d shell can be several times too narrow."]}, "run_times": {"this_property": ["r²SCAN single point with electric field gradients (18 atoms, 192 k-points, spin-polarised): 54 s on 4 vCPUs (Intel Xeon).", "r²SCAN single point (18 atoms, 192 k-points, spin-polarised): 1.9 min on 4 vCPUs (Intel Xeon).", "Together these used 11 vCPU-minutes."]}}